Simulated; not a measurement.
{"formula": "Sc6WO12", "space_group": "R-3", "property": "a calculation that gave no result", "of": {"calculation": "a search for hops in a learned potential", "settings": {"ion": "O", "by": "vacancy"}}, "method": {"name": "a search for hops in a learned potential, for the crystal as relaxed in r²SCAN", "program": "UPET 0.3.1, and the DFT code"}, "notes": ["The remaining notes are on the crystal's structure and ground state.", "In a wide-gap oxide of Ti, V, Nb, Ta, Mo or W, the gap in r²SCAN is typically 0 to 15% below the measured edge of absorption, by our tests."], "structure": {"cell": {"a": 9.242, "c": 8.728}, "sites": [["Sc", "18f", 0.0331, 0.2498, 0.639], ["W", "3a", 0, 0, 0], ["O", "18f", 0.0243, 0.1848, 0.8796], ["O", "18f", 0.0242, 0.2169, 0.3945]], "relaxed_in": "r²SCAN", "starting_structure": "a calculated one from the Materials Cloud three-dimensional crystals database, as copied in the data set Massive Atomic Diversity"}, "ground_state": {"method": "r²SCAN", "program": "dft", "energy_above_hull_meV_per_atom": 0, "magnetic_order": "none"}, "notes_on_the_results": {"notes": ["No barrier is given for O by vacancies, since the search in the learned potential failed to reach the saddle of a hop that may decide the barrier, and a second search, in PET-OMat, gave no sound path either. So DFT had no sound path to calculate. The search ran in the learned potential PET-MAD, in a supercell of 57 atoms that repeats every 8.7 Å, with the crystal's lattice held. The vacancy and its saddles were then relaxed again in a cell of 171 atoms (12.7 Å), whose energies are given. The potential has no notion of charge. The vacancy is lowest at O1. It is 0.16 eV higher at O2. Energies are counted from the vacancy's lowest form. The vacancy's lowest hops are one from O1 to O1, of 2.78 Å in the ab plane, with its saddle at 0.33 eV; one from O1 to O1, of 2.64 Å, at 0.38 eV; one from O1 to O2, of 2.96 Å, at 1.06 eV; one from O2 to O2, of 2.65 Å, at 1.11 eV; one from O1 to O1, of 2.81 Å, at 1.14 eV. Of 14 candidate hops, 8 were followed to a saddle. As the potential relaxes them, without DFT, the hops that it followed to a saddle cross the crystal along c at 1.11 eV, which is at best an upper limit. That figure doesn't count as a value. Halfway along, and roughly relaxed by the potential in the smaller cell, one hop whose saddle wasn't reached lies at 1.35 eV. The search broke down there, so that is no result. The search was then repeated with PET-OMat as the potential. As the potential relaxes them, without DFT, the hops that it followed to a saddle cross the crystal along c at 1.23 eV, which is at best an upper limit. That figure doesn't count as a value. Halfway along, and roughly relaxed by the potential in the smaller cell, one hop whose saddle wasn't reached lies at 1.23 eV. The search broke down there, so that is no result. Every barrier, place, length and energy here, but the perfect crystal's, comes from structures that the learned potential relaxed and DFT didn't. Fixed settings of the search for hops, unless a run says otherwise: BFGS relaxes the defect's forms to 0.015 eV/Å or for 150 steps, whichever comes first. A band starts with 5 to 9 images between its ends, and has springs of 1 eV/Å² and the improved tangent. FIRE moves it to 0.3 eV/Å or for 25 steps, and then, with its top image climbing and looser limits for the others, to 0.04 eV/Å or for 80 steps. A band that passes a resting place is split there. A top image that hasn't settled is then moved on its own, by BFGS. A hop is given up if its ends relax to other places, if over 0.12 eV/Å is left on its top image, or if an atom jumps over 2.2 Å between images. In a larger cell BFGS relaxes each form and saddle to 0.01 eV/Å or for 110 steps, with a saddle kept from moving along its band. Any band still running 120 minutes into the search is stopped, and so is any relaxation at 180 minutes. Within one search, any second potential only recalculates the energies, with no atom moved, and its figures aren't given here."]}, "run_times": {"this_calculation": ["The learned potential PET-MAD, relaxations and nudged elastic bands for a vacancy's hops (56 atoms, at least 8 paths, minima and saddles relaxed again with 170 atoms): 24 min on 16 vCPUs (AMD EPYC).", "The learned potential PET-OMat, relaxations and nudged elastic bands for a vacancy's hops (56 atoms, at least 7 paths, minima and saddles relaxed again with 170 atoms): 12 min on 16 vCPUs (Intel Xeon).", "Together these used 9.7 vCPU-hours."]}}